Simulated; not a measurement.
{"formula": "NaCaBrCl2", "space_group": "P2_1/m", "property": "refractive index and optical absorption", "method": {"name": "r²SCAN+rVV10 by independent particles, moved to HSE06's gap, without excitons, local fields, phonons or spin–orbit coupling", "program": "dft", "known_error": "In our tests on 54 crystals with direct gaps over 1.2 eV, it missed the refractive index measured below the gap by 3% on average, while Abbe numbers were about a quarter too high, and absorption near the edge was often only half the measured."}, "notes": ["The onsets rest on HSE06's gap, which is too narrow in such halides, and leave out excitons, which lower a real edge and so take back part of that error. In our tests on five, that gap lay from 1.5 eV under the measured edge of absorption to 0.3 above it.", "The remaining notes are on the crystal's structure and ground state.", "The gap of a halide in r²SCAN+rVV10 is typically 25 to 35% too narrow, by our tests."], "structure": {"cell": {"a": 7.404, "b": 4.471, "c": 8.622, "beta": 93.86}, "sites": [["Na", "2e", 0.1971, 0.25, 0.441], ["Ca", "2e", 0.732, 0.25, 0.0814], ["Br", "2e", 0.1403, 0.25, 0.118], ["Cl", "2e", 0.4667, 0.25, 0.8338], ["Cl", "2e", 0.8097, 0.25, 0.4017]], "relaxed_in": "r²SCAN+rVV10", "starting_structure": "a calculated one from the Alexandria database"}, "values": {"refractive_index_at_long_wavelengths": 1.66, "electronic_permittivity": 2.74, "refractive_index_at_589_nm": 1.68, "birefringence_at_long_wavelengths": 0.002, "birefringence_at_589_nm": 0.003, "abbe_number": 39, "onset_of_direct_absorption_at_1_per_μm_eV": 5.97, "onset_above_band_gap_eV": 0.14, "onset_of_direct_absorption_at_10_per_μm_eV": 6.68, "direct_absorption_at_589_nm_per_μm": 0, "efficiency_of_an_ideal_solar_cell_0.5_μm_thick_by_direct_absorption_percent": 0.0}, "ground_state": {"method": "r²SCAN+rVV10", "program": "dft", "energy_above_hull_meV_per_atom": 85, "magnetic_order": "none"}, "notes_on_the_results": {"notes": ["Every transition is moved up by 0.69 eV, which makes the least direct gap 5.89 eV, as in HSE06. The band gap in HSE06 is 5.84 eV, and without phonons nothing is absorbed between the two.", "The transition across r²SCAN+rVV10's least direct gap, at Γ, is allowed: its Kane energy 2|p|²/m is 1.93 eV, as a mean over polarisations.", "Some polarisation reaches 1 per μm at 5.90 eV, and at 6.31 eV all of them do, a spread of 0.41 eV. The first polarisation lies perpendicular to the bc plane and the last along c, 88° apart.", "Up to 13 eV, the mean ε₂, smoothed by 0.1 eV, has a peak of 4.8 at 8.4 eV."]}, "run_times": {"this_property": ["HSE06 single point with band energies (10 atoms, 30 k-points, bands at 7 k-points): 14 s on 16 vCPUs (Intel Xeon).", "r²SCAN+rVV10 single point with independent-particle optics (10 atoms, 60 k-points, 30-point k-mesh for the optics, 101 bands, k·p interpolation between the k-points): 57 s on 4 vCPUs (Intel Xeon).", "r²SCAN+rVV10 single point with independent-particle optics (10 atoms, 60 k-points, 1 k-point for the optics, 39 empty bands): 45 s on 4 vCPUs (Intel Xeon).", "Together these used 11 vCPU-minutes."]}}